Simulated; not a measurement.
{"formula": "CuFeCr2O7", "space_group": "P1", "property": "magnetic ordering temperature, exchange couplings and magnons", "method": {"name": "r²SCAN linear response, with a classical Monte Carlo", "program": "The DFT code and UppASD 6.0.2"}, "notes": ["The spins are turned slightly, with all the electrons free to relax, and the energy is mapped on E = −Σ J e·e over pairs of unit vectors, so a positive J favours parallel spins.", "In a ferrimagnet the Curie–Weiss temperature describes only the susceptibility far above the transition, and says little about the transition itself.", "The response leaves out the U with which the crystal was relaxed.", "The Curie–Weiss temperature is much rougher than an ordering temperature, and can have the wrong sign where couplings compete.", "A coupling's neighbours are the number of such pairs that an atom of its first site has, on average.", "An element's sites are numbered as they come in the structure.", "The remaining notes are on the crystal's structure and ground state.", "In our tests on ten oxides and oxychlorides of divalent Cu, the gap in r²SCAN with a U missed measured ones by 0.4 eV on average, and was from 1.0 too narrow to 0.4 too wide.", "r²SCAN+U can choose the wrong magnetic order, or give one to a crystal that really has none.", "Where Cu is beyond divalent, the gap and the moments can be false: r²SCAN with a U gave both to LaCuO₃, whose films are paramagnetic metals (Wang et al., arXiv:2504.07369, 2025)."], "caution": "The crystal's structure or ground state is in some doubt; see the notes after the results.", "structure": {"cell": {"a": 4.988, "b": 5.245, "c": 5.285, "alpha": 105.17, "beta": 98.37, "gamma": 99.33}, "sites": [["Cu", "1a", 0, 0, 0], ["Fe", "1a", 0.0999, 0.5934, 0.3598], ["Cr", "1a", 0.4987, 0.4516, 0.8897], ["Cr", "1a", 0.7003, -0.0166, 0.4333], ["O", "1a", 0.2482, 0.3414, 0.0482], ["O", "1a", 0.3588, 0.585, 0.6672], ["O", "1a", 0.3493, 0.8724, 0.2856], ["O", "1a", 0.6387, 0.191, 0.7609], ["O", "1a", 0.787, 0.6969, 0.1069], ["O", "1a", 0.8799, 0.2259, 0.3157], ["O", "1a", 0.9189, 0.829, 0.6146]], "relaxed_in": "r²SCAN+U (U = 3 eV on Cu, 2.5 eV on Fe and 1 eV on Cr)", "starting_structure": "a calculated one from the Open Quantum Materials Database"}, "values": {"curie_temperature_K": 257, "mean_field_temperature_K": 393, "curie_weiss_temperature_K": -188, "model_keeps_the_order": true, "magnon_bandwidth_meV": 316, "spin_wave_stiffness_meV_Å2": 414, "exchange_stiffness_pJ_per_m": 3.8, "mean_spins_with_what_they_induce_μB": {"Cu": 0.77, "Fe": 4.61, "Cr1": 0.75, "Cr2": 1.63}, "chief_couplings": [{"pair": "Cu–Cr2", "distance_Å": 2.92, "neighbours": 1, "spins": "opposed", "J_meV": -16.4}, {"pair": "Cu–Cr2", "distance_Å": 3.12, "neighbours": 1, "spins": "opposed", "J_meV": -28.6}, {"pair": "Fe–Cr2", "distance_Å": 3.07, "neighbours": 1, "spins": "opposed", "J_meV": -14.9}, {"pair": "Fe–Cr2", "distance_Å": 3.25, "neighbours": 1, "spins": "opposed", "J_meV": -21.4}, {"pair": "Cu–Fe", "distance_Å": 3.11, "neighbours": 1, "spins": "parallel", "J_meV": -7.4}, {"pair": "Cu–Fe", "distance_Å": 3.26, "neighbours": 1, "spins": "parallel", "J_meV": -3.8}, {"pair": "Cu–Cr1", "distance_Å": 3.35, "neighbours": 1, "spins": "opposed", "J_meV": -17.2}, {"pair": "Cu–Cr1", "distance_Å": 3.37, "neighbours": 1, "spins": "opposed", "J_meV": -32.5}, {"pair": "Cr1–Cr2", "distance_Å": 3.36, "neighbours": 1, "spins": "parallel", "J_meV": 27.0}, {"pair": "Fe–Cr1", "distance_Å": 3.51, "neighbours": 1, "spins": "opposed", "J_meV": -15.3}]}, "ground_state": {"method": "r²SCAN+U", "program": "dft", "energy_above_hull_meV_per_atom": 91, "magnetic_order": "ferrimagnetic"}, "notes_on_the_results": {"notes": ["In this calculation it is an insulator, with a gap of 0.19 eV. That is judged on a k-mesh, between whose points so narrow a gap may close. The moments on O1 (0.13 μB), O2 (0.10 μB), O3 (0.14 μB), O5 (0.10 μB), O6 (0.15 μB) and O7 (0.19 μB) count as induced, and not as spins. Induced moments are by Hirshfeld's partitioning.", "All of one atom's couplings add up to: Cu +86.2, Fe +71.3, Cr1 +114, Cr2 +124 meV. In such a sum each counts as positive where it favours this order. The model fades them out between 7 and 14 Å, and each sum is of the faded ones, though the chief couplings are given whole. Couplings that aren't listed change these sums markedly. In the model, parallel spins lie 90 meV per spin above this order, with the structure held.", "In the model this order is stable against every small turn, so no spiral, canting or other order lies lower.", "The magnons are from linear spin-wave theory without anisotropy. Their stiffness is the geometric mean of three principal values that run from 300 to 700 meV Å². The highest magnons lie above this calculation's gap of about 0.19 eV, though the theory assumes that they lie far below the electrons' own excitations. So their bandwidth may be far too high.", "The response is on a k-mesh of 245 points, with a smearing of 0.05 eV. The DFT code warned that this smearing is too wide for a gap on that mesh, so the couplings may be far from those at 0 K.", "With the same couplings, quantum spins that all had one S would have mean-field and Curie–Weiss temperatures (S + 1)/S times as large as these classical ones. But the model's moments differ in size, and if the real spins do too, no such factor holds.", "For Cr, Mn, Fe and Ni, r²SCAN's couplings are usually too strong (judging by Alaei et al., arXiv:2504.15764). Classical spins order too low, which partly hides that in the temperature.", "On Cu, r²SCAN's magnons are probably too high, as Sr₂CuO₂Cl₂'s are by nearly half.", "The remaining notes are on the crystal's structure and ground state.", "The crystal's relaxation moved far from the starting structure."]}, "run_times": {"this_property": ["r²SCAN single point (11 atoms, 120 k-points, spin-polarised, light settings): 24 s on 16 vCPUs (AMD EPYC).", "r²SCAN single point with exchange couplings (11 atoms, 245 k-points, spin-polarised): 2.9 min on 16 vCPUs (Intel Xeon).", "UppASD, classical Heisenberg Monte Carlo temperature scan with the model's ground state and spin waves (4 spins and 712 couplings per cell, supercells of some thousands of spins): 3.2 min on 2 vCPUs (AMD EPYC).", "Together these used 58 vCPU-minutes."]}}